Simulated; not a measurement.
{"formula": "LiTlFeCl5", "space_group": "C2/c", "property": "magnetic ground state among collinear orders", "method": {"name": "r²SCAN+U+rVV10 (U = 2.5 eV on Fe)", "program": "dft", "known_error": "On oxides and halides with a U in our tests, it told rightly whether a magnet has a net moment or is an antiferromagnet in 158 of 184, missed measured ordered moments by 0.3 μB on average, and gave an order to 10 of 11 that really have none. Its competing phases and elements may have used any of our builds. Put on one zero, their energies agreed within 0.13 meV per atom in nine of ten, but about one magnetic run in fifty ended in another state."}, "notes": ["The moments are spins alone, and a site's is that within a sphere whose radius is about 0.4 of its atom's shortest bond.", "A label such as Cl2 counts that element's sites, in the structure's order.", "The values with spin–orbit coupling rest on a further run, with no atom moved and the spins started along c. All the others leave it out.", "In our tests on five chlorides and bromides, the gap in r²SCAN with a U was up to 1.5 eV too narrow."], "caution": "Some of these results are doubtful; see the notes after them.", "structure": {"cell": {"a": 8.917, "b": 11.572, "c": 8.653, "beta": 110.11}, "sites": [["Li", "4a", 0, 0, 0], ["Tl", "4e", 0, 0.3213, 0.25], ["Fe", "4e", 0, 0.6775, 0.25], ["Cl", "4e", 0, 0.0674, 0.25], ["Cl", "8f", 0.1226, 0.2107, 0.6227], ["Cl", "8f", 0.1721, 0.4274, 0.9437]], "relaxed_in": "r²SCAN+U+rVV10 (U = 2.5 eV on Fe)", "starting_structure": "a calculated one from the Alexandria database"}, "values": {"magnetic_order": "antiferromagnetic", "kind_of_order_is_decided_in_this_method": true, "net_moment_μB_per_formula_unit": 0.0, "site_moments_μB": {"Fe": [3.89, -3.89], "Cl2": [0.13, -0.13], "Cl3": [0.15, -0.15]}, "with_spin_orbit": {"sizes_of_spin_moments_μB": {"Fe": 3.89}}, "without_it_on_the_same_k_points": {"sizes_of_spin_moments_μB": {"Fe": 3.89}}, "list_of_orders": [{"order": "the ground state's order (spins opposed in none of the Fe–Fe pairs at 5.31 Å and half at 5.97 Å)", "energy_meV_per_magnetic_atom": -1.6}, {"order": "spins opposed in half of the Fe–Fe pairs at 5.31 Å and all at 5.97 Å", "energy_meV_per_magnetic_atom": -1.3}, {"order": "spins opposed in all of the Fe–Fe pairs at 5.31 Å and half at 5.97 Å", "energy_meV_per_magnetic_atom": -1.2}, {"order": "spins opposed in all of the Fe–Fe pairs at 5.31 Å and none at 5.97 Å", "energy_meV_per_magnetic_atom": -1.1}, {"order": "parallel spins", "energy_meV_per_magnetic_atom": 0}]}, "ground_state": {"method": "r²SCAN+U+rVV10", "program": "dft", "energy_above_hull_meV_per_atom": 44}, "notes_on_the_results": {"notes": ["By their coarse meshes of k-points, the list's energies can be several meV off.", "Spins are parallel out to 5.31 Å, and opposed in half of the Fe–Fe pairs at 5.97 Å and in half at 7.30 Å.", "This is the lowest state found from 11 collinear starts. The list's distances and energies, per Fe, are from rougher runs with fewer k-points, on the structure relaxed from parallel spins. With the full k-points, and relaxed only where that promised a gain, this state lies 1.6 meV per Fe below parallel spins. Relaxing this order promised next to no gain, so its structure is the one to which the parallel start relaxed. The list leaves out further states, from −1.1 up."]}}